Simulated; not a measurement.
{"formula": "RbCaLaCl6", "space_group": "P-31c", "property": "relaxed structure and formation energy", "method": {"name": "r²SCAN+rVV10", "program": "dft"}, "notes": ["A learned potential took the relaxation's first steps, and DFT finished it. No distortion of lower symmetry was looked for, except any that an order of spins or orbitals brings, so the crystal may be unstable against one.", "The hull is built from a list of measured and predicted phases of these elements, in the same method. Most of those were relaxed by a learned potential and then loosely by DFT, which in a few left the potential's cell as it was.", "The formation energy is relative to bcc Rb, fcc Ca, double hcp La and Cl₂ molecules.", "Our list of phases has no other structure of this formula, so none was compared.", "The gap of a halide in r²SCAN+rVV10 is typically 25 to 35% too narrow, by our tests."], "values": {"formation_energy_eV_per_atom": -2.672, "energy_above_hull_meV_per_atom": 74, "cohesive_energy_eV_per_atom": 4.35, "band_gap_eV": 5.31, "gap_is_direct": true, "least_direct_gap_eV": 5.31, "density_g_per_cm3": 2.6, "volume_Å3_per_atom": 33.8, "magnetic_order": "none", "dimensions_of_bonding": 3, "is_polar": false, "nearest_neighbours_Å": {"Ca–Cl": 2.73, "La–Cl": 2.79, "Rb–Cl": 3.25}, "neighbours": {"Rb": "6 Cl at 3.25 Å [RbCl₆ octahedron, angles 87 to 93°]", "Ca": "6 Cl at 2.73 Å [CaCl₆ octahedron, angles 82 to 96°]", "La": "6 Cl at 2.79 Å [LaCl₆ octahedron, angles 80 to 96°]", "Cl": "1 Ca at 2.73 Å, 1 La at 2.79 Å and 1 Rb at 3.25 Å"}, "lowest_mixture_of_other_formulas": [{"formula": "RbCaCl3", "space_group": "Pnma", "share_of_atoms": 0.556, "formation_energy_eV_per_atom": -2.646, "structure_is_from": "Alexandria"}, {"formula": "LaCl3", "space_group": "P6_3/m", "share_of_atoms": 0.444, "formation_energy_eV_per_atom": -2.871, "structure_is_from": "the Materials Project"}], "energy_above_that_mixture_meV_per_atom": 74}, "structure": {"cell": {"a": 7.283, "c": 13.243}, "sites": [["Rb", "2b", 0, 0, 0], ["Ca", "2c", "1/3", "2/3", 0.25], ["La", "2d", "2/3", "1/3", 0.25], ["Cl", "12i", 0.0067, 0.3775, 0.1338]], "relaxed_in": "r²SCAN+rVV10", "before_relaxation": {"source": "a calculated one from the Alexandria database", "space_group": "P-31c", "cell": {"a": 7.354, "c": 14.064}, "sites": [["Rb", "2b", 0, 0, 0], ["Ca", "2c", "1/3", "2/3", 0.25], ["La", "2d", "2/3", "1/3", 0.25], ["Cl", "12i", 0.0042, 0.3745, 0.1406]]}}, "notes_on_the_results": {"notes": ["Through its 6 Cl, Ca shares edges with 3 La. Through its 6 Cl, La shares edges with 3 Ca. That count leaves out Rb.", "No moments survive from a start with parallel spins.", "The band gap is direct, at a point near k = (0.28, 0, 0). The conduction bands are as low at M, to within 0.01 eV. Here k is in the reciprocal axes of the conventional cell."], "on_the_method": {"known_error": "On compounds with a large volume per atom in our tests, it missed measured formation enthalpies by 0.06 eV per atom and volumes by 1.7% on average. Its competing phases and elements may have used any of our builds. Put on one zero, their energies agreed within 0.13 meV per atom in nine of ten, but about one magnetic run in fifty ended in another state."}}, "run_times": {"relaxation_and_ground_state": ["The learned potential PET-MAD, first guess at the structure, which DFT may not use (18 atoms): 10 s on 4 vCPUs (AMD EPYC).", "r²SCAN+rVV10 single point, 2 runs (18 atoms): 4 s (32 k-points, spin-polarised) and 4 s (75 k-points) on 16 vCPUs (AMD EPYC).", "r²SCAN+rVV10 relaxation (18 atoms, 32 k-points, 8 steps): 29 s on 16 vCPUs (Intel Xeon).", "r²SCAN+rVV10 single point with band energies, 2 runs (18 atoms, 32 k-points): 10 s (bands at 27 k-points) and 12 s (bands at 26 k-points) on 16 vCPUs.", "Together these used 16 vCPU-minutes."]}}